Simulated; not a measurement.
{"formula": "Na2CaThSe4", "space_group": "P2/m", "property": "refractive index and optical absorption", "method": {"name": "r²SCAN+rVV10 by independent particles, moved to HSE06's gap, without excitons, local fields, phonons or spin–orbit coupling", "program": "dft", "known_error": "In our tests on 54 crystals with direct gaps over 1.2 eV, it missed the refractive index measured below the gap by 3% on average, while Abbe numbers were about a quarter too high, and absorption near the edge was often only half the measured."}, "notes": ["The onsets share the error of HSE06's gap. In our tests on 150 semiconductors to which it gave 1 to 4 eV, HSE06 missed the measured gap by 0.3 eV on average, and was up to about 1 eV too narrow in ionic ones.", "The remaining notes are on the crystal's structure and ground state.", "The gap in r²SCAN+rVV10 is typically 20 to 30% too narrow, by our tests."], "caution": "Some of these results are doubtful; see the notes after them.", "values": {"refractive_index_at_long_wavelengths": 2.32, "electronic_permittivity": 5.37, "refractive_index_at_589_nm": 2.46, "refractive_index_at_589_nm_by_polarisation": {"at 37° from c": 2.37, "along b": 2.5, "at 17° from a": 2.52}, "birefringence_at_long_wavelengths": 0.118, "birefringence_at_589_nm": 0.146, "abbe_number": null, "onset_of_direct_absorption_at_1_per_μm_eV": 3.4, "onset_above_band_gap_eV": 0.73, "onset_of_direct_absorption_at_10_per_μm_eV": 3.64, "direct_absorption_at_589_nm_per_μm": 0, "efficiency_of_an_ideal_solar_cell_0.5_μm_thick_by_direct_absorption_percent": 2.2}, "structure": {"cell": {"a": 7.284, "b": 4.262, "c": 7.259, "beta": 109.34}, "sites": [["Na", "1a", 0, 0, 0], ["Na", "1e", 0.5, 0.5, 0], ["Ca", "1f", 0, 0.5, 0.5], ["Th", "1g", 0.5, 0, 0.5], ["Se", "2m", 0.2513, 0, 0.7356], ["Se", "2n", 0.2588, 0.5, 0.261]], "relaxed_in": "r²SCAN+rVV10", "starting_structure": "a calculated one from the Alexandria database"}, "ground_state": {"method": "r²SCAN+rVV10", "program": "dft", "energy_above_hull_meV_per_atom": 12, "magnetic_order": "none"}, "notes_on_the_results": {"notes": ["Every transition is moved up by 0.36 eV, which makes the least direct gap 2.69 eV, as in HSE06. That is also its band gap, to within 0.02 eV.", "The transition across r²SCAN+rVV10's least direct gap, at Γ, is weak: its Kane energy 2|p|²/m is 0.04 eV, as a mean over polarisations. The first transition at that point whose mean Kane energy is 1 eV or more lies 0.92 eV higher.", "Direct absorption that is under 1 per μm, but can still matter in a thick piece, begins at the least direct gap of 2.69 eV.", "Some polarisation reaches 1 per μm at 3.34 eV, and at 3.55 eV all of them do, a spread of 0.21 eV. The first polarisation lies at 37° from a and the last at 28° from c, 80° apart.", "Up to 10 eV, the mean ε₂, smoothed by 0.1 eV, has peaks of 6.3 at 4.0 eV, 8.2 at 4.7 eV and 8.0 at 7.5 eV.", "The mean index rises by 0.1276 from 656 to 486 nm, for an Abbe number of 11.5, which doesn't count, since the crystal absorbs at or near those wavelengths.", "Sunlight (AM1.5G) offers 4.2 mA/cm² above the band gap of 2.67 eV, of which a film 500 nm thick on a mirror, with no reflection at its front, absorbs 1.0. With only the radiative loss of a perfect absorber with that gap, a film's efficiency would be 2.2%.", "Spin–orbit coupling, which is left out, narrows the least direct gap by 0.10 eV, and may move the onsets by as much."]}, "run_times": {"this_property": ["HSE06 single point with band energies (8 atoms, 48 k-points, bands at 5 k-points): 29 s on 16 vCPUs (Intel Xeon).", "r²SCAN+rVV10 single point with independent-particle optics (8 atoms, 80 k-points, 108 bands, k·p interpolation between the k-points): 33 s on 4 vCPUs (AMD EPYC).", "r²SCAN+rVV10 single point with independent-particle optics (8 atoms, 80 k-points, 1 k-point for the optics, 32 empty bands): 14 s on 4 vCPUs (AMD EPYC).", "Together these used 11 vCPU-minutes."]}}